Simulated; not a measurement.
{"formula": "Na3Y2NpS6", "space_group": "C2/m", "property": "effective masses", "method": {"name": "r²SCAN without spin–orbit coupling or phonons, as the bare bands' conductivity masses, averaged over each edge's carriers at 300 K", "program": "The DFT code and BoltzTraP2 26.3.1"}, "notes": ["A carrier's mass is the harmonic mean over directions.", "The distance to the next band is the least at one k-point, among the states within 0.1 eV of the edge.", "The masses are averaged over magnetic domains.", "The moments are held in their order, which a real crystal may have lost at 300 K. Another order, even of nearly the same energy, can halve or double a heavy mass.", "Values are capped at 50 mₑ. A heavier mass is only rough, and the interpolation's noise can make it far too light.", "The magnetic cell is 4 times as large as the crystal's primitive cell. That folds the bands, so the next band can be the same one, brought from another wavevector.", "In reality an actinide's 5f bands are much changed by spin–orbit coupling and by correlation, which are left out, so the figures for any edge that is made of them are only a rough guide.", "The remaining notes are on the crystal's structure and ground state.", "A partly filled 5f shell has several states in r²SCAN, and a calculation can end in one that is up to 0.1 eV per atom above the lowest, with another gap and another ranking of the magnetic orders.", "The ground state's moments on neptunium are the spins alone, without the orbital moments that spin–orbit coupling brings. The real moments on neptunium, and their order, may be quite different, or they may vanish.", "r²SCAN puts the filled 5f levels of neptunium too high and the empty ones too low, so the real gap may be much wider than r²SCAN's.", "With spin–orbit coupling a gap in r²SCAN is usually too narrow, so it needn't be nearer the real one than the gap without.", "r²SCAN can choose the wrong magnetic order, or give one to a crystal that really has none."], "caution": "Some of these results are doubtful; see the notes after them.", "structure": {"cell": {"a": 6.965, "b": 12.051, "c": 7.017, "beta": 109.26}, "sites": [["Na", "2a", 0, 0, 0], ["Na", "4g", 0, 0.3329, 0], ["Y", "4h", 0, 0.1661, 0.5], ["Np", "2d", 0, 0.5, 0.5], ["S", "4i", 0.237, 0, 0.7309], ["S", "8j", 0.2469, 0.3302, 0.7297]], "relaxed_in": "r²SCAN", "starting_structure": "a calculated one from the Alexandria database"}, "values": {"electron_mass_mₑ": 0.64, "electron_masses_by_direction_mₑ": {"along b": 0.56, "at 9° from a": 0.6, "at 9° from the normal to the ab plane": 0.81}, "electron_density_of_states_mass_mₑ": 1.3, "effective_density_of_conduction_states_at_300_K_per_cm3": 3.8e+19, "distance_to_the_next_conduction_band_of_its_spin_eV": 0.02, "hole_mass_mₑ": 33, "hole_masses_by_direction_mₑ": {"at 19° from the normal to the bc plane": 21, "along b": 25, "at 19° from c": "over 50"}, "hole_density_of_states_mass_mₑ": 11, "effective_density_of_valence_states_at_300_K_per_cm3": 8.7e+20, "distance_to_the_next_valence_band_of_its_spin_eV": 0.02}, "ground_state": {"method": "r²SCAN", "program": "dft", "energy_above_hull_meV_per_atom": 2, "magnetic_order": "antiferromagnetic"}, "notes_on_the_results": {"notes": ["Holes: 21.3 mₑ at 19° from the normal to the bc plane, 25.1 along b and 270 at 19° from c, with a harmonic mean of 33.2. Their density-of-states mass, with all bands and valleys, is 10.7 mₑ. At the edge's own wavevector, the next band of its spin lies 0.07 eV lower. Among the states within 0.1 eV of the edge, that vertical distance falls to about 0.02 eV.", "The gap of these bands, 1.11 eV, is well under HSE06's, 2.13, so their edges may be other states than the real ones, or have other shapes.", "The remaining notes are on the crystal's structure and ground state.", "The ground state's band edges weren't searched for again with spin–orbit coupling, so its gap with that may be too wide."], "on_the_method": {"known_error": "We have no test on magnets or on bands as narrow as its holes', whose masses depend strongly on the functional, and whose real carriers often hop as small polarons."}}, "run_times": {"this_property": ["r²SCAN single point with band energies, with its SCF unconverged, 18 runs (48 atoms, 48 k-points, spin-polarised): from 9.2 min (bands at 160 k-points) to 58 min (bands at 129 k-points) on 16 vCPUs, summing to 10 h.", "r²SCAN single point with band energies, 9 runs (48 atoms, 48 k-points, spin-polarised): from 32 min (bands at 28 k-points) to 56 min (bands at 129 k-points) on 32 vCPUs (Intel Xeon), summing to 6.6 h.", "BoltzTraP2, band interpolation and Boltzmann transport (48 atoms, 28 bands, 615 irreducible k-points): 34 s on 4 vCPUs (AMD EPYC).", "Together these used 373 vCPU-hours."]}}